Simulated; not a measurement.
{"formula": "SrLaIn2", "space_group": "P4/mmm", "property": "optical response and colour of a metal", "method": {"name": "r²SCAN", "program": "dft", "known_error": "In our tests on 21 metals, its reflectance near 633 nm missed the measured one by 4 percentage points in the median, but by 19 to 28 in copper, TiN and AuAl₂, and in an earlier test by 38 in VN."}, "notes": ["The spectrum is that of independent particles, without local fields or spin–orbit coupling. The free electrons' damping isn't calculated, but taken as 0.1 eV. The transitions between bands are smeared by 0.1 eV, and their lifetimes, which would smooth peaks and dips, are left out.", "A reflectance is a flat surface's at normal incidence, and the colour is that of its mirror reflection in daylight. They and ε are means over polarisations. The film is free-standing and has that mean ε, and the sunlight is AM1.5G. The sphere is far smaller than the wavelength, and a value for a range is a mean over photon energy.", "r²SCAN misplaces the f levels of La, so the transitions from or to them are unreliable.", "The lowest plasmon is taken as the first energy at which ε₁ rises through zero with an ε₂ under 2, or under 5 if that zero is sharp. The strongest peak of energy loss can lie far higher. Over 8 eV ε₁ often grazes zero, so the plasmon can be many eV wide, and another zero could have counted. Its energy hasn't been tested against measurement."], "caution": "The crystal's structure or ground state is in some doubt; see the notes after the results.", "structure": {"cell": {"a": 5.662, "c": 4.006}, "sites": [["Sr", "1a", 0, 0, 0], ["La", "1c", 0.5, 0.5, 0], ["In", "2e", 0, 0.5, 0.5]], "relaxed_in": "r²SCAN", "starting_structure": "a calculated one from the Alexandria database"}, "values": {"unscreened_plasma_energy_of_free_electrons_eV": 3.81, "least_unscreened_plasma_energy_over_polarisations_eV": 3.55, "polarisation_of_plasmon_and_onset": "along c", "lowest_plasmon_eV": 10.3, "interband_onset_eV": null, "reflectance_percent": {"450 nm": 58, "550 nm": 66, "633 nm": 62, "650 nm": 61}, "permittivity_at_633_nm": {"ε1": -6.3, "ε2": 24}, "interband_ε2": {"0.5 eV": 38, "0.75 eV": 16, "1 eV": 19, "1.25 eV": 25, "1.5 eV": 25, "2 eV": 23, "3 eV": 7.3, "5 eV": 3.3}, "plasmonic_quality_−ε1/ε2_at_633_nm": 0.26, "colour_CIELAB": {"L*": 84, "a*": -4, "b*": 5, "C*": 7}, "sunlight_absorbed_by_an_opaque_piece_percent": 40, "daylight_through_a_10_nm_film_percent": 24, "width_of_hyperbolic_range_eV": 0.0, "absorption_of_a_small_sphere_in_water_um2_per_um3": {"400 to 700 nm": 21, "700 to 1350 nm": 5.6}, "mean_interband_ε2_from_800_to_2500_nm": 22}, "ground_state": {"method": "r²SCAN", "program": "dft", "energy_above_hull_meV_per_atom": 31, "magnetic_order": "none"}, "notes_on_the_results": {"notes": ["The free electrons' plasma energy is 3.81 eV (3.6 across c and 4.3 along c). The plasmon is given for light polarised along c, where the crystal conducts best. That polarisation's ε₁ first rises through zero at 0.91 eV, but with an ε₂ of 13 that is too damped to count as a plasmon. The lowest zero that is sharp, or has little loss, is the plasmon at 10.30 eV.", "Up to 8 eV, the mean ε₂ of the transitions between bands has local peaks of 26 at 1.7 eV and 5.0 at 5.6 eV. For light polarised along c, the ε₂ of the transitions between bands is already over 1 at 0.3 eV, the lowest energy that is looked at, so no onset is given. A clear window, in which it stays under 1 just above the plasmon, is looked for only where the plasmon lies under 5 eV.", "At 633 nm, depending on the polarisation, it reflects 59% across c and 66% along c, a contrast of 7 points.", "Between 0.5 and 5 eV, a small sphere of it in water absorbs with its most prominent peak at 4.44 eV, where its cross-section for each volume is 120 μm² per μm³ and ε is −3.0 + 3.7i for the polarisation that absorbs most. The sphere's plasmon needs ε₁ near −3.5 and a small ε₂.", "From 0.92 eV to 1.06 eV, ε₁ is negative for one polarisation and positive for another, and that is the widest of several such stretches. But to count as hyperbolic it has to be larger in size than ε₂ in both, and no such range is 0.05 eV wide. Within that stretch it comes nearest at 0.94 eV, where ε is −2.8 + 22i across c and 2.3 + 13i along c.", "The remaining notes are on the crystal's structure and ground state.", "Another structure of this formula, one built by analogy with a form of SrLaGa₂, in space group P2_1/m, lies 24 meV per atom below the crystal."]}, "run_times": {"this_property": ["r²SCAN single point with independent-particle optics (4 atoms, 448 k-points, 112-point k-mesh for the optics, 76 bands, k·p interpolation between the k-points): 20 s on 4 vCPUs (AMD EPYC)."]}}